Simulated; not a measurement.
{"formula": "CaMgSiO4", "space_group": "Pnma", "property": "relaxed structure and ground state", "method": {"name": "BLYP", "program": "dft", "in_general": "The crystal is relaxed with density functional theory in a plane-wave PAW code, using BLYP, a GGA functional, with spin. DFT starts from a learned potential's guess (PET-MAD or PET-OMat) where that lies near the starting structure, and from the starting structure too where the guess goes far. A few collinear magnetic orders are tried wherever a moment survives, and the relaxation keeps the starting symmetry unless such an order lowers it. All this is at 0 K, for perfectly ordered crystals, without zero-point energy, spin–orbit coupling, a Hubbard U or long-range dispersion forces."}, "structure": {"cell": {"a": 11.306, "b": 6.463, "c": 4.898}, "sites": [["Ca", "4c", 0.2219, 0.25, 0.4802], ["Mg", "4a", 0, 0, 0], ["Si", "4c", 0.418, 0.25, 0.91], ["O", "4c", 0.0497, 0.25, 0.7478], ["O", "4c", 0.4218, 0.25, 0.2437], ["O", "8d", 0.1472, 0.5452, 0.2716]], "relaxed_in": "BLYP", "starting_structure": "a measured one from the Crystallography Open Database", "before_relaxation": {"space_group": "Pnma", "cell": {"a": 11.11, "b": 6.389, "c": 4.828}, "sites": [["Ca", "4c", 0.2232, 0.25, 0.4775], ["Mg", "4a", 0, 0, 0], ["Si", "4c", 0.4184, 0.25, 0.911], ["O", "4c", 0.051, 0.25, 0.746], ["O", "4c", 0.4223, 0.25, 0.2457], ["O", "8d", 0.1475, 0.5457, 0.2733]]}}, "values": {"volume_Å3_per_atom": 12.78, "density_g_per_cm3": 2.9, "formation_energy_eV_per_atom": -3.097, "band_gap_eV": 4.68, "least_direct_gap_eV": 4.68, "magnetic_order": "none"}, "measured": ["Measured at an unlisted temperature: a = 11.110 Å, b = 6.389 Å and c = 4.828 Å (Pilati et al., Acta Crystallographica B, 1995; COD 2101344). The relaxed volume is 4.4% larger. In the measured cell, the relaxed fractional coordinates put every atom within 0.02 Å of its measured place."], "notes_on_the_results": {"notes": ["Relaxed CaMgSiO₄: space group Pnma, 28 atoms in the primitive cell, 12.78 Å³ per atom, 2.90 g/cm³", "Neighbours: Ca has 6 O at 2.32 to 2.54 Å [CaO₆ octahedron, angles 66 to 110°]. Mg has 6 O (2 at 2.11, 2 at 2.15 and 2 at 2.23 Å) [MgO₆ octahedron, angles 75 to 105°]. Si has 4 O (1 at 1.64, 2 at 1.66 and 1 at 1.68 Å) [SiO₄ tetrahedron, angles 102 to 116°]. O1 has 1 Si at 1.68 Å, 2 Mg at 2.11 Å and 1 Ca at 2.35 Å. O2 has 1 Si at 1.64 Å, 2 Mg at 2.23 Å and 1 Ca at 2.54 Å. O3 has 1 Si at 1.66 Å, 1 Mg at 2.15 Å and 2 Ca at 2.32 and 2.45 Å. The shortest Mg–Si distance is 2.74 Å, Ca–Si 3.06 Å, Mg–Mg 3.23 Å, Ca–Mg 3.54 Å and Si–Si 3.83 Å.", "Formation energy: −3.097 eV per atom, from fcc Ca (space group Fm-3m), hcp Mg (space group P6_3/mmc), Si (space group Fd-3m) and O₂ molecules.", "Magnetism: no moments survive from a start with parallel spins.", "Band gap (BLYP): 4.68 eV, direct, at Γ."]}, "run_times": {"this_calculation": ["BLYP single point, 2 runs (28 atoms): 31 s (24 k-points, spin-polarised) and 44 s (120 k-points) on 4 vCPUs (Intel Xeon).", "BLYP relaxation (28 atoms, 24 k-points, 6 steps): 36 s on 4 vCPUs (Intel Xeon).", "BLYP single point with band energies (28 atoms, 24 k-points, bands at 66 k-points): 8 s on 16 vCPUs (AMD EPYC).", "BLYP single point with band energies (28 atoms, 24 k-points, bands at 4 k-points): 17 s on 4 vCPUs (Intel Xeon).", "Together these used 11 vCPU-minutes."]}}